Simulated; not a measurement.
{"formula": "KHgTlTe", "space_group": "F-43m", "property": "Bader charges", "method": {"name": "r²SCAN+rVV10, with Bader's analysis of the density", "program": "our DFT code", "known_error": "In our tests on over 100 crystals, our DFT code's and VASP's mean charges of an element differed by 0.01 e in the median, and by about 0.3 e at most, in perchlorates, where our DFT code's match a calculation with all the electrons."}, "notes": ["A Bader charge is not an oxidation state: in a salt it's usually smaller, and in an alloy it also counts how the atoms share the space.", "Our own script averages the atoms' charges, and gives any maximum of the density on a bond between two like atoms of a non-metal or metalloid to those atoms.", "The values leave out spin–orbit coupling.", "The remaining notes are on the crystal's structure and ground state.", "The gap in r²SCAN+rVV10 is typically 20 to 30% too narrow, by our tests.", "With spin–orbit coupling a gap in r²SCAN+rVV10 is usually too narrow, so it needn't be nearer the real one than the gap without."], "values": {"mean_charges_e": {"K": 0.78, "Hg": -0.16, "Tl": 0.37, "Te": -0.98}, "mean_basin_volumes_Å3": {"K": 20.3, "Hg": 34.6, "Tl": 31.0, "Te": 44.8}}, "structure": {"cell": {"a": 8.055}, "sites": [["K", "4a", 0, 0, 0], ["Hg", "4c", 0.25, 0.25, 0.25], ["Tl", "4b", 0.5, 0.5, 0.5], ["Te", "4d", 0.75, 0.75, 0.75]], "relaxed_in": "r²SCAN+rVV10", "starting_structure": "a calculated one from the Alexandria database"}, "ground_state": {"method": "r²SCAN+rVV10", "program": "our DFT code", "energy_above_hull_meV_per_atom": 33, "magnetic_order": "none"}, "run_times": {"this_property": ["Our DFT code, r²SCAN+rVV10 single point with Bader charges (4 atoms, 7×7×7 k-mesh): 8 s on 4 vCPUs (Intel Xeon)."]}}